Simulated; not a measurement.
{"material": "Fm-3m Ni(110) on Pm-3m LaPd₃(110)", "family": "joints between two conductors", "design": {"substrate": "LaPd3", "film": "Ni", "fit": 1}, "method": "One abrupt interface between two stoichiometric slabs in vacuum, at 0 K, with the film strained to the substrate. Indices are on the axes of each space group's standard setting. Each crystal was relaxed beforehand in r²SCAN+rVV10 in VASP. The learned potential PET-MAD ranked its faces and endings, and with D3 chose the arrangement, and but for magnetic metals and some other magnets set the film's thinning and inner displacements and each slab's far face, which DFT holds as they are. r²SCAN+rVV10 in our DFT code (PAW, 480 eV, dipole correction) relaxed up to 6 Å on each side of the interface, and the same atoms of each slab alone, for up to three pairs of endings. The values are those of the pair with the highest work of separation less the cost of its two cuts, which is the potential's less what the bare slabs gain in DFT.", "check_against_measurements": {"summary": "The works were compared with published values for 30 pairs. The 6 pairs of solid elements, whose values rest on estimated surface energies, were 0.27 J/m² off (root mean square), but the 24 of a metal on a carbide, nitride or boride, mostly measured as liquid drops and then raised by 28% (the median by which the solid metals' calculated surface energies exceed their liquids' measured surface tensions), were 1.3 J/m² too high on average, and their differences hardly beat predicting none (1.15 against 1.26 J/m²). The work functions of 41 faces, nearly all of elements, were 0.31 eV off, and 0.11 eV too low on average. Works between other compounds, and the distance, are unchecked. About a fifth of the library was added after this comparison: most of its magnets, ordered alloys and semimetals, every crystal of over 24 atoms, and those with Pr, Nd or a noble gas.", "properties": {"work of separation": {"bar": "missed, with an error in a change of 1.18 J/m², against a bar of 0.45 and 1.44 for predicting no change", "least_change_taken_as_resolved": "1.45 J/m²"}, "contact potential": {"bar": "missed, with an error in a change of 0.41 eV, against a bar of 0.30 and 0.82 for predicting no change", "least_change_taken_as_resolved": "0.45 eV"}}}, "warnings": ["Nothing tests how far the two crystals would react in time, or whether this interface could be grown. Other faces, endings or oxygen contents can give very different values."], "substrate": {"formula": "LaPd3", "space_group": "Pm-3m", "lattice_lengths_A": [4.184, 4.184, 4.184], "face": "(110)", "cells_in_the_ending": 1, "outer_planes_before_relaxing": "Pd₂, LaPd at 1.5 Å, Pd₂ at 3.0 Å", "on_the_relaxed_bare_face": "each element's outermost atom lies at a depth of 0.0 Å for Pd and 1.1 Å for La", "bare_work_function_eV": 4.23}, "film": {"formula": "Ni", "space_group": "Fm-3m", "lattice_lengths_A": [3.469, 3.469, 3.469], "face": "(110)", "cells_in_the_ending": 1, "outer_planes_before_relaxing": "Ni, Ni at 1.2 Å, Ni at 2.5 Å", "note": "The lattice lengths are the unstrained crystal's, and the bare levels the strained film's.", "bare_work_function_eV": 4.31}, "fit": "3 cells of Ni(110) on 1 of LaPd₃(110), with [1-1-2] along [001], in 24.8 Å² and 46 atoms; the film is strained by −1.5% and −1.5% in the plane and +1.7% along its normal", "values": {"work_of_separation_J_per_m2": 3.43, "shortest_distance_across_A": 2.43, "contact_potential_eV": 0.08}, "standard_errors": {"work_of_separation_J_per_m2": 0.06, "contact_potential_eV": 0.33, "shortest_distance_across_A": 0.03}, "definitions": {"work_of_separation_J_per_m2": "The energy to part the interface into two relaxed slabs, with the film still strained.", "shortest_distance_across_A": "The shortest distance between an atom of the substrate and one of the film.", "contact_potential_eV": "The film's work function less the substrate's, on the bare faces that join.", "standard_errors": "Rough allowances for tied endings, a field in a slab, charge in r²SCAN's bands or a semimetal's gap on the k-mesh. They aren't statistical, and leave out the method's own error."}, "search": ["the learned potential PET-MAD, with D3's dispersion, relaxed 30 placings of 3 pairs of endings, and has a work of separation of 3.86 J/m² for this one", "LaPd₃ ends, before relaxing and in one cell of its face, in Pd₂, LaPd at 1.5 Å, Pd₂ at 3.0 Å", "in the search, ferromagnetic Ni kept its bulk's structure throughout"], "other_endings": ["in the same DFT with LaPd₃ ending in Pd, LaPd at 1.5 Å, Pd₂ at 3.0 Å (the cut goes through a plane of Pd₂, and leaves it partly filled, with Pd), which ranks 0.12 J/m² behind: contact potential +0.75 eV and work of separation 3.30 J/m², with a bare work function of 3.56 eV for LaPd₃ and Ni–Pd nearest across (its joined cell's furthest atom, of Pd, moved 1.63 Å; less sure, for a rearranged joined cell and a rearranged bare slab)", "in the same DFT with LaPd₃ ending in LaPd, Pd₂ at 1.5 Å, LaPd at 3.0 Å, which ranks 0.98 J/m² behind: contact potential +1.63 eV and work of separation 2.45 J/m², with a bare work function of 2.69 eV for LaPd₃ and Ni–Pd nearest across (its joined cell's furthest atom, of Pd, moved 0.15 Å)", "another pair of endings ties with the first, in this ranking or in the potential's alone, so its values could have come first"], "bonding": "shortest distance across 2.43 Å (Ni–Pd, the film's atom first); contacts within 1.17 times their covalent radii and 0.7 Å of both atoms' shortest: Ni–Pd 40.4 per nm² at 2.43–2.83 Å", "structure": {"cell_A": [[4.184, 0.0, 0.0], [0.0, 5.917, 0.0], [0.0, 0.0, 38.4]], "symbols": "La Pd Pd Pd La Pd Pd Pd La Pd Pd Pd La Pd Pd Pd Ni Ni Ni Ni Ni Ni Ni Ni Ni Ni Ni Ni Ni Ni Ni Ni Ni Ni Ni Ni Ni Ni Ni Ni Ni Ni Ni Ni Ni Ni", "substrate_atoms": 16, "positions_from_the_learned_potential_A": [[0.0, 0.01, 7.69], [0.0, 2.96, 7.91], [2.09, 1.43, 9.11], [2.1, 4.49, 9.11], [4.18, 2.96, 10.71], [0.0, 0.0, 10.59], [2.09, 4.45, 12.14], [2.09, 1.47, 12.15], [4.18, 0.0, 13.57], [0.0, 2.96, 13.66], [2.1, 1.52, 15.09], [2.1, 4.38, 15.09], [0.04, 2.96, 16.81], [4.18, 5.9, 16.28], [1.55, 4.8, 18.02], [2.72, 1.16, 18.04], [2.83, 1.01, 30.71], [0.74, 1.01, 29.47], [2.83, 1.01, 28.22], [3.52, 4.95, 26.97], [2.83, 1.01, 25.73], [0.74, 1.01, 24.48], [2.83, 1.01, 23.23], [0.74, 1.01, 21.98], [2.83, 1.01, 20.74], [0.74, 1.01, 19.49], [0.04, 2.98, 30.71], [2.13, 2.98, 29.47], [0.04, 2.98, 28.22], [0.74, 1.01, 26.97], [0.04, 2.98, 25.73], [2.13, 2.98, 24.48], [0.04, 2.98, 23.23], [2.13, 2.98, 21.98], [0.04, 2.98, 20.74], [2.13, 2.98, 19.49], [1.43, 4.95, 30.71], [3.52, 4.95, 29.47], [1.43, 4.95, 28.22], [2.13, 2.98, 26.97], [1.43, 4.95, 25.73], [3.52, 4.95, 24.48], [1.43, 4.95, 23.23], [3.52, 4.95, 21.98], [1.43, 4.95, 20.74], [3.52, 4.95, 19.49]], "relaxed_positions_A": [[0.0, 0.01, 7.69], [0.0, 2.96, 7.91], [2.09, 1.43, 9.11], [2.1, 4.49, 9.11], [4.18, 2.96, 10.71], [0.0, 0.0, 10.59], [2.09, 4.45, 12.14], [2.09, 1.47, 12.15], [4.19, 0.0, 13.58], [0.0, 2.96, 13.66], [2.11, 1.51, 15.11], [2.08, 4.4, 15.1], [0.03, 2.96, 16.74], [4.18, 5.9, 16.35], [1.63, 4.76, 18.02], [2.63, 1.2, 18.05], [2.83, 1.01, 30.68], [0.73, 1.01, 29.43], [2.83, 1.01, 28.18], [3.52, 4.95, 26.94], [2.83, 1.01, 25.69], [0.73, 1.01, 24.45], [2.82, 1.01, 23.21], [0.72, 1.01, 21.97], [2.79, 1.0, 20.72], [0.65, 1.04, 19.5], [0.04, 2.98, 30.68], [2.13, 2.98, 29.43], [0.04, 2.98, 28.18], [0.73, 1.01, 26.94], [0.04, 2.98, 25.69], [2.13, 2.98, 24.46], [0.04, 2.98, 23.23], [2.13, 2.98, 22.0], [0.04, 2.98, 20.74], [2.13, 2.98, 19.61], [1.43, 4.95, 30.68], [3.52, 4.95, 29.43], [1.43, 4.95, 28.18], [2.13, 2.98, 26.94], [1.43, 4.95, 25.69], [3.53, 4.96, 24.45], [1.44, 4.95, 23.21], [3.54, 4.95, 21.97], [1.47, 4.96, 20.71], [3.61, 4.92, 19.49]], "largest_force_eV_per_A": 0.053}, "run_times": ["structure search with the learned potential PET-MAD and D3 (46 atoms): 83 s on 16 vCPUs (AMD EPYC).", "r²SCAN+rVV10 relaxation of a slab in our DFT code, 7 runs (16 to 46 atoms): 30 to 1,252 s each on 16 vCPUs (AMD EPYC, Intel Xeon).", "r²SCAN+rVV10 single point of a slab in our DFT code, 7 runs (16 to 46 atoms): 20 to 905 s each on 16 vCPUs (AMD EPYC, Intel Xeon)."]}